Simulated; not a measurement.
{"formula": "GeSe2", "space_group": "P2_1/c", "property": "point defect", "of": {"defect": "Se vacancy", "site": ["Se", "4e", 0.174, 0.0223, 0.1927]}, "method": {"name": "r²SCAN+rVV10 supercell at one k-point, searched from several starting structures in PBEsol, corrected for its size, and set against HSE06's band edges, with the energies of the states that are stable or nearly so from a larger supercell of 192 atoms", "program": "VASP 6.6.1, with our DFT code for the band edges and the permittivity, and pydefect 0.10.1 for the correction", "known_error": "Seven anion vacancies' levels were 0.6 eV from measured ones on average; formation energies were 0.5 eV off for Schottky and Frenkel pairs, nearly all in halides, and a like calculation of neutral oxygen vacancies was 0.8 eV off; those tests had no larger supercell."}, "notes": ["The remaining notes are on the crystal's structure and ground state.", "A real form can lie above another if it is made at high pressure or temperature. DFT can also misrank two forms, as r²SCAN puts rutile above anatase, and hcp Co above bcc.", "The gap in r²SCAN+rVV10 is typically 20 to 30% too narrow, by our tests."], "caution": "Some of these results are doubtful; see the notes after them.", "structure": {"cell": {"a": 7.035, "b": 16.937, "c": 11.844, "beta": 90.84}, "sites": [["Ge", "4e", 0.1708, 0.1492, 0.2772], ["Ge", "4e", 0.1592, 0.5005, 0.2994], ["Ge", "4e", 0.342, 0.1537, 0.7216], ["Ge", "4e", 0.326, 0.6903, 0.2269], ["Se", "4e", 0.0824, 0.6605, 0.0948], ["Se", "4e", 0.1585, 0.2449, 0.1334], ["Se", "4e", 0.174, 0.0223, 0.1927], ["Se", "4e", 0.2296, 0.116, 0.9019], ["Se", "4e", 0.2774, 0.0358, 0.6195], ["Se", "4e", 0.326, 0.6775, 0.791], ["Se", "4e", 0.3278, 0.6071, 0.3863], ["Se", "4e", 0.4259, 0.1705, 0.4034]], "relaxed_in": "r²SCAN+rVV10", "starting_structure": "a calculated one from the Materials Project"}, "values": {"host_band_gap_eV": 2.44, "stable_charges": [2, 0, -1, -2], "further_charges_may_be_stable": true, "transition_levels": [{"charges": "+2/0", "above_valence_band_eV": 0.3, "below_conduction_band_eV": 2.14}, {"charges": "0/-1", "above_valence_band_eV": 1.82, "below_conduction_band_eV": 0.62}, {"charges": "-1/-2", "above_valence_band_eV": 1.98, "below_conduction_band_eV": 0.46}], "formation_energy_with_fermi_level_at_valence_band_top_eV": {"+2": 0.38, "+1": 1.22, "0": 0.98, "-1": 2.8, "-2": 4.78}, "formation_energy_with_fermi_level_in_mid_gap_eV": 0.98, "growth_for_these_energies": {"favours_the_defect": "most", "chemical_potentials_from_elements_at_0_K_eV": {"Se": -0.39}, "in_equilibrium_with": ["solid GeSe from Alexandria"]}, "opposite_growth": {"chemical_potentials_from_elements_at_0_K_eV": {"Se": -0.02}, "in_equilibrium_with": ["solid Ge₄Se₉ from the Materials Project"], "adds_to_formation_energy_eV": 0.37}, "unpaired_electrons": {"+2": 0, "0": 0, "-1": 1, "-2": 0}, "capture_of_a_carrier": {"charge_before": -1, "captures": "hole", "zero_phonon_line_eV": 1.82, "relaxation_energy_eV": 0.53, "mean_phonon_energy_meV": 18, "huang_rhys_factor": null, "classical_barrier_to_nonradiative_capture_eV": 0.78, "emission_peak_if_radiative_eV": 1.29, "emission_width_at_300_K_eV": 0.4}}, "ground_state": {"method": "r²SCAN+rVV10", "program": "our DFT code", "energy_above_hull_meV_per_atom": 9, "magnetic_order": "none"}, "notes_on_the_results": {"notes": ["Charges from +2 to −2 were calculated, in a supercell of 96 atoms whose images lie 13.7 Å apart. There, at one mean-value k-point, away from Γ, VASP relaxed 40 defect structures with PBEsol, and then, with r²SCAN+rVV10, the best at each charge that the defect held. A relaxation stops, often at its first step in the second functional, once it is predicted to gain under 4 meV more in the first or 8 meV in the second, and that gain is counted. One that runs out of steps may have up to 50 meV left. The size correction (after Kumagai and Oba) uses a static permittivity of 5.4 to 9.5 by axis. Each of three sites of Se had its own search through the charges. The numbers here are for the site Se3, on which the defect costs least in r²SCAN+rVV10, to within 0.1 eV, in mid-gap. Of the eight sites that Se has, only three were calculated.", "Aligned by the mean electrostatic potential, HSE06's valence-band top lies 0.29 eV below r²SCAN+rVV10's, and its conduction-band bottom 0.29 eV above r²SCAN+rVV10's, whose gap is 1.86 eV with the supercell's settings. Unless it is said below, a deep level stays put while those edges move, so its depth changes by that edge's shift.", "With r²SCAN+rVV10, VASP also relaxed the states that are stable or nearly so in a larger supercell, of 192 atoms whose images lie 18.3 Å apart, and corrected them likewise. That changed their energies by −0.07 eV at +2, −0.05 eV at +1, −0.01 eV at 0, −0.05 eV at −1 and −0.08 eV at −2. The results include those changes, while the structures, the relaxation that follows a capture and any other state's energy are the first cell's. Counting from the valence-band top, the first cell alone gave (+2/0) at 0.27 eV; (0/−1) at 1.85 eV; (−1/−2) at 2.01 eV.", "The level (+2/0) takes more than one electron at once (negative U), and there the charge +1 lies 0.54 eV higher.", "At a charge of +2, one Ge atom nearby moves 1.6 Å away from the site, and then has 4 Se at 2.32 to 2.57 Å, while one other Ge atom moves 0.9 Å away from the site. At a charge of 0, its 2 nearest Ge (at first 2.37 Å away) move about 0.2 Å inwards. At a charge of −1, with one unpaired electron and 88% of the atoms' spin on two Ge and five Se, its 2 nearest Ge (at first 2.37 Å away) move about 0.35 Å inwards. At a charge of −2, its 2 nearest Ge (at first 2.37 Å away) move by 0.3 to 0.5 Å inwards.", "At a charge of −1 the defect can capture a hole from the valence-band top, which frees 1.82 eV. The atoms then move, by 11.7 amu^½ Å in mass-weighted distance, and give 0.53 eV to phonons, so the emission peaks at 1.29 eV. Of that relaxation, 0.05 eV is the correction for the cell's size, mostly for the ions' polarisation beyond it. The motion and its forces are only those within the cell. By the forces that set off that motion, the phonons' mean energy is 18 meV, and so the Huang–Rhys factor is 30. That makes the band 0.23 eV wide at half its height in the cold, and 0.40 eV at 300 K. The two states' parabolas cross 0.78 eV up, which is the classical barrier to capture without light. Any error in HSE06's gap passes into these energies. Stiff modes rule the phonons' mean energy, and far softer ones the atoms' motion, so that Huang–Rhys factor can't be trusted. In our tests in GaN, this method's emission peaks were 0.15 to 0.9 eV too low.", "The levels on the other sites are only for information, and are from r²SCAN+rVV10's energies in the first supercell, counted from HSE06's valence-band top. On Se4 it costs 0.41 eV more in mid-gap, and has (+2/+1) at 0.17 eV; (+1/0) at 0.60 eV; (0/−1) at 1.60 eV; (−1/−2) at 1.89 eV. On Se8 it costs 0.18 eV more in mid-gap, and has (0/−1) at 1.55 eV; (−1/−2) at 2.07 eV. Another site is within 0.1 eV of the cheapest somewhere in the gap, and its donor, acceptor and deepest levels may differ from the reported site's by over 0.25 eV, so the real crystal may have both sites' levels.", "With the Fermi level less than 0.05 eV below the conduction-band bottom its energy is below zero, so it would form until it had pushed the Fermi level back.", "The charge −1 is stable by only 0.08 eV, which is within this method's error, so it may not be stable at all. Only the nearest neighbours are listed, so longer bonds may be left out. An element's sites are numbered in the order in which the structure lists them. HSE06 often makes so wide a gap too narrow, by a few tenths of an eV or, in the widest, by over 2 eV, so levels may lie further from one edge or both than is given, and one just inside the true gap may be missed. The edges' error also passes into the formation energies of charged states, and of those with a shallow or localised carrier.", "The remaining notes are on the crystal's structure and ground state.", "The crystal lies 9 meV per atom above another structure of this formula, one from the Materials Project in space group I-42d, whose strongest bonds, judged by their lengths, form a three-dimensional network."]}, "run_times": {"this_property": ["Our DFT code, r²SCAN single point (48 atoms, 8 k-points): 43 s on 4 vCPUs (AMD EPYC 9R45).", "Our DFT code, r²SCAN single point (48 atoms, 36 k-points): 36 s on 16 vCPUs (AMD EPYC).", "Our DFT code, r²SCAN single point with band energies, 4 runs (48 atoms): from 37 s (8 k-points, bands at 10 k-points) to 62 s (8 k-points, bands at 27 k-points) on 16 vCPUs (Intel Xeon), summing to 3.1 min.", "Our DFT code, HSE06 single point with band energies (48 atoms, 4 k-points, bands at 2 k-points): 50 min on 32 vCPUs (AMD EPYC).", "Our DFT code, r²SCAN DFPT Γ-point phonons, permittivity and Born charges with their ground state (48 atoms, 12 k-points, 30-point k-mesh for the density and further k-points of its own for the field's response): 30 min on 16 vCPUs (Intel Xeon).", "pydefect, finite-size charge corrections, 44 runs: 2 to 3 s each on 4 vCPUs, summing to 1.8 min.", "Its runs, timed or not, include those on the perfect crystal, and any on an element, but not those behind its hull of competing phases."]}}